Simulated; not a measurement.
{"formula": "Mg2HgZnSe4", "space_group": "I-42m", "property": "point defect", "of": {"defect": "Al on Zn's site"}, "method": {"name": "r²SCAN+rVV10 supercell at one k-point, searched from several starting structures in PBEsol, corrected for its size, and set against HSE06's band edges", "program": "VASP 6.6.1, with our DFT code for the band edges and the permittivity, and pydefect 0.10.1 for the correction", "known_error": "Twenty donors' levels were 0.15 eV from measured ones on average, but the seven deeper than 0.1 eV were 0.4 off and the worst 1.4; formation energies were 0.5 eV off for Schottky and Frenkel pairs, nearly all in halides, and a like calculation of neutral oxygen vacancies was 0.8 eV off."}, "notes": ["Charges from +1 to −1 were calculated, in a supercell of 48 atoms whose images lie 11.1 Å apart. There, at one mean-value k-point, away from Γ, VASP relaxed ten defect structures with PBEsol, and then, with r²SCAN+rVV10, the best at each charge that the defect held. A relaxation stops, often at its first step in the second functional, once it is predicted to gain under 4 meV more in the first or 8 meV in the second, and that gain is counted. One that runs out of steps may have up to 50 meV left. The size correction (after Kumagai and Oba) uses a static permittivity of 9.8 to 10.1 by axis.", "Only the nearest neighbours are listed, so longer bonds may be left out.", "The remaining notes are on the crystal's structure and ground state.", "The gap in r²SCAN+rVV10 is typically 20 to 30% too narrow, by our tests.", "With spin–orbit coupling a gap in r²SCAN+rVV10 is usually too narrow, so it needn't be nearer the real one than the gap without."], "values": {"host_band_gap_eV": 2.13, "stable_charges": [1, 0], "transition_levels": [{"charges": "+1/0", "above_valence_band_eV": 2.11, "below_conduction_band_eV": 0.02, "kind": "shallow donor"}], "formation_energy_with_fermi_level_at_valence_band_top_eV": {"+1": -1.36, "0": 0.76, "-1": 3.5}, "formation_energy_with_fermi_level_in_mid_gap_eV": -0.29, "growth_for_these_energies": {"favours_the_defect": "most", "chemical_potentials_from_elements_at_0_K_eV": {"Al": -1.83, "Zn": -1.15}, "in_equilibrium_with": ["the phases into which the crystal would decompose, in its place", "elemental Hg", "solid HgSe from the Materials Project", "solid ZnSe from the Materials Project", "solid HgAl₂Se₄ from the Materials Project"]}}, "structure": {"cell": {"a": 5.936, "c": 11.681}, "sites": [["Mg", "4d", 0, 0.5, 0.25], ["Hg", "2a", 0, 0, 0], ["Zn", "2b", 0, 0, 0.5], ["Se", "8i", 0.2338, 0.2338, 0.3747]], "relaxed_in": "r²SCAN+rVV10", "starting_structure": "a calculated one from the Alexandria database"}, "ground_state": {"method": "r²SCAN+rVV10", "program": "our DFT code", "energy_above_hull_meV_per_atom": 29, "magnetic_order": "none"}, "notes_on_the_results": {"notes": ["Aligned by the mean electrostatic potential, HSE06's valence-band top lies 0.31 eV below r²SCAN+rVV10's, and its conduction-band bottom 0.21 eV above r²SCAN+rVV10's, whose gap is 1.61 eV with the supercell's settings. These values leave out spin–orbit coupling, which narrows the ground state's gap by 0.11 eV. Unless it is said below, a deep level stays put while those edges move, so its depth changes by that edge's shift.", "The level (+1/0) is shallow: no deeper state of its electron was found by a search that began in PBEsol, and a hydrogen-like model with a calculated band mass of 0.16 free-electron masses binds it by roughly 0.022 eV. No negative state was found to be stable in the gap (though the crossing (+1/−1) lies only 0.29 eV inside the conduction band).", "At a charge of +1, it has 4 Se at 2.40 Å, where Zn had 4 Se at 2.45 Å.", "At a charge of −1 it or the atoms near it can rearrange, but the best such structure that was found misses being stable by 0.61 eV where it comes nearest: it has 4 Se at 2.41 to 2.56 Å and 1 Hg at 2.69 Å, where Zn had 4 Se at 2.45 Å, and lies 0.4 Å off the site, and one Hg atom has moved 1.6 Å towards the defect's site.", "These energies put the crystal 29 meV per atom above its competing phases of other formulas, which is within the functional's error, so it is taken as level with them, which narrows the chemical potentials' range or fixes them.", "At a charge of −1 the extra electrons spread widely from each of the search's usual starting structures that settled in PBEsol, whose conduction band lies too low. So three distorted starting structures were relaxed again at a k-point where that band lies 0.41 eV higher. The lowest structure that kept those electrons localised was relaxed in r²SCAN+rVV10 at the usual k-point, and kept them there too.", "With the Fermi level less than 1.36 eV above the valence-band top its energy is below zero, so it would form until it had pushed the Fermi level back."]}, "run_times": {"this_property": ["Our DFT code, r²SCAN single point, 2 runs (8 atoms): 8 s (75 k-points) and 9 s (200 k-points) on 4 vCPUs (Intel Xeon 6975P-C).", "Our DFT code, r²SCAN single point with band energies, 3 runs (8 atoms): from 9 s (75 k-points, bands at 3 k-points) to 15 s (75 k-points, bands at 49 k-points) on 4 vCPUs, summing to 33 s.", "Our DFT code, HSE06 single point (8 atoms, 75 k-points): 30 s on 16 vCPUs (AMD EPYC).", "Our DFT code, r²SCAN DFPT Γ-point phonons, permittivity and Born charges with their ground state (8 atoms, 75 k-points, 7×7×7 k-mesh for the density and further k-points of its own for the field's response): 88 s on 4 vCPUs (AMD EPYC 9R45).", "pydefect, finite-size charge corrections, 14 runs: 2 to 4 s each on 4 vCPUs (AMD EPYC), summing to 35 s.", "Its runs, timed or not, include those on the perfect crystal, and any on an element, but not those behind its hull of competing phases."]}}